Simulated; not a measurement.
{"material": "Ti₂AlN on c-BN(110)", "family": "contacts to nitride semiconductors", "design": {"semiconductor": "c-BN", "face": "(110)", "contact": "Ti2AlN"}, "name": "Ti₂AlN on c-BN(110)", "semiconductor": "c-BN", "semiconductor_face": "(110)", "contact": "Ti2AlN", "contact_structure": "MAX phase", "contact_space_group": "P6_3/mmc", "spin": "none, so any magnetic order is left out", "terminating_element": null, "segregated_element": null, "method": "Periodic cells of alternating semiconductor and contact, each with two interfaces and its own orientation of the contact, which takes the strain. The learned potential PET-MAD chose each cell's endings and arrangement. Our DFT code then relaxed all but the semiconductor's middle in r²SCAN (PAW, 480 eV). A barrier joins r²SCAN's Fermi level to the bulk's HSE06 band edges through the electrostatic potential in that middle, with spin–orbit coupling in the valence edge. It and the interface energy are means of the cell's two interfaces. The interface energy is against the bulk semiconductor and the strained contact, whose strain energy is the learned potential's, at the chemical potentials given, which are in the middle of any range that is left free, and against the pure element for any added atoms. That with no reservoir has each cell at the potentials that favour it least, of those that the two crystals allow. A relaxation has settled once its forces are under 0.12 eV/Å and the next step promises under 0.03 eV, or once they are under 0.35 eV/Å and two steps have gained under 0.03 eV.", "check_against_measurements": {"summary": "This method failed its comparison with measurements on such contacts. Against published electron barriers of 13 contacts on GaN and AlN, it was 1.16 eV off (root mean square), though studies of n-type and p-type layers differ by more than that among themselves. Within one study, the difference between two contacts was 1.00 eV off, which is worse than the 0.42 eV of predicting none. AlGaN₂, BN, most compounds and interface energies are unchecked. That comparison came before the search was made to favour stoichiometric faces, and a rerun of most of its cases was still worse than predicting none. The calculated gaps of GaN and AlN are 3.15 and 5.61 eV, against a measured 3.43 (Liu et al., MRS Proceedings) and 6.02 (Physical Review B 82, 075208, 2010). So these values are this method's, and aren't known to be a real contact's.", "properties": {}}, "notes": ["with one cell, the barrier is that of the arrangement found, and another search could give a different one", "every interface is clean and at 0 K; the search lets the outer 3 to 4 Å of each crystal mix, which for a reactive metal can take up most or all of the contact, as that may be only 11 Å thick", "the search is short and can miss the lowest arrangement, and the barriers have no image lowering or band bending", "the k-mesh is shifted to leave out the zone's centre, so states at a band's very edge aren't sampled; a negative barrier means that the Fermi level lies in the band, and its size is rough", "VASP supplied the band edges' small steps from the k-mesh to the true extrema, and the spin–orbit shift"], "electron_barrier_eV": 3.28, "hole_barrier_eV": 2.51, "hse06_band_gap_eV": 5.78, "interface_energy_J_per_m2": 0.84, "interface_energy_with_no_reservoir_J_per_m2": 2.93, "values_are": "means over the cells", "cells_without_a_result": 0, "barrier_standard_error_eV": 0.27, "barrier_standard_error_is": "from the 0.27 eV by which such a contact's cells usually scatter", "chemical_potentials_against_the_elements_eV": {"B": -1.32, "N": -1.32, "Ti": -0.97, "Al": -1.93}, "cells": [{"contact_face": "(0001)", "contact_strains_percent": [-0.9, -2.9], "area_angstrom2": 36.9, "formula": "Al10B64N79Ti30", "electron_barrier_eV": 3.28, "hole_barrier_eV": 2.51, "interface_energy_J_per_m2": 0.84, "k_mesh": [6, 4, 1], "largest_force_eV_per_angstrom": 0.179, "relaxation_settled": true, "thickest_mixed_layer_angstrom": 0.0, "contact_atoms": 55, "contact_atoms_over_3.6_angstrom_from_the_semiconductors": 35, "structure_from_the_learned_potential": {"lattice_angstrom": [[-5.11, 0.0, 0.0], [-2.555, -7.227, 0.0], [-2.934, -2.52, 38.997]], "species": ["Ti", "Ti", "Ti", "Ti", "Ti", "N", "N", "N", "N", "N", "Ti", "Ti", "Ti", "Ti", "Ti", "N", "N", "B", "B", "N", "B", "B", "N", "B", "N", "B", "N", "B", "N", "N", "B", "N", "N", "N", "B", "B", "B", "B", "N", "B", "B", "B", "N", "B", "N", "N", "N", "B", "N", "B", "B", "N", "B", "N", "N", "N", "N", "N", "N", "B", "B", "B", "B", "N", "N", "N", "N", "B", "B", "B", "B", "N", "N", "N", "N", "B", "B", "B", "B", "N", "N", "N", "N", "B", "B", "B", "B", "N", "N", "N", "N", "B", "B", "B", "B", "N", "N", "N", "N", "B", "B", "B", "B", "N", "B", "B", "N", "B", "N", "B", "N", "B", "N", "N", "N", "N", "B", "B", "B", "N", "B", "B", "B", "B", "N", "N", "N", "B", "N", "N", "B", "N", "B", "B", "N", "N", "B", "B", "N", "B", "B", "N", "N", "Ti", "Ti", "Ti", "Ti", "Ti", "N", "N", "N", "N", "N", "Ti", "Ti", "Ti", "Ti", "Ti", "Al", "Al", "Al", "Al", "Al", "Ti", "Ti", "Ti", "Ti", "Ti", "N", "N", "N", "N", "N", "Ti", "Ti", "Ti", "Ti", "Ti", "Al", "Al", "Al", "Al", "Al"], "cartesian_positions_angstrom": [[-3.435, -1.99, -13.841], [-0.857, -0.531, -13.832], [-6.004, -6.327, -13.818], [-5.978, -3.448, -13.818], [-3.407, -4.875, -13.809], [-1.734, -1.98, -12.733], [-4.265, -6.344, -12.691], [-4.272, -3.431, -12.62], [-4.272, -0.526, -12.611], [-1.729, -4.862, -12.605], [-5.097, -4.958, -11.491], [-5.126, -1.953, -11.492], [-2.574, -3.365, -11.436], [-2.552, -0.568, -11.429], [-2.567, -6.274, -11.33], [-2.545, -4.58, -9.63], [-5.108, -0.888, -9.62], [-3.791, -1.727, -9.537], [-1.313, -1.725, -9.525], [-5.105, -4.557, -9.517], [-3.843, -5.387, -9.487], [-6.364, -5.388, -9.476], [-2.553, -0.867, -9.465], [-5.105, -3.609, -8.313], [-3.827, -2.734, -8.326], [-2.552, -3.623, -8.314], [-1.279, -2.733, -8.315], [-2.554, -7.239, -8.316], [-6.394, -6.345, -8.268], [-3.824, -6.344, -8.276], [-5.109, -7.213, -8.252], [-5.11, -0.915, -7.037], [-2.561, -4.516, -7.031], [-5.111, -4.525, -7.021], [-3.827, -1.815, -7.016], [-1.28, -1.813, -7.008], [-6.396, -5.424, -7.0], [-3.83, -5.431, -7.003], [-2.555, -0.907, -6.997], [-5.112, -3.611, -5.742], [-7.669, -7.227, -5.74], [-2.558, -3.605, -5.742], [-3.837, -2.708, -5.752], [-5.118, -7.228, -5.727], [-1.28, -2.708, -5.748], [-6.396, -6.322, -5.739], [-3.84, -6.328, -5.741], [-3.832, -1.802, -4.47], [-5.109, -0.897, -4.47], [-1.275, -1.8, -4.466], [-6.392, -5.412, -4.463], [-2.561, -4.51, -4.468], [-3.836, -5.416, -4.466], [-5.114, -4.511, -4.468], [-2.555, -0.897, -4.463], [-6.387, -6.323, -3.194], [-3.832, -6.323, -3.194], [-3.832, -2.71, -3.194], [-1.278, -2.71, -3.194], [-5.11, -3.613, -3.194], [-2.555, -3.613, -3.194], [-2.555, 0.0, -3.194], [0.0, 0.0, -3.194], [-5.11, -4.517, -1.916], [-2.555, -4.517, -1.916], [-2.555, -0.903, -1.916], [-5.11, -0.903, -1.916], [-3.832, -1.807, -1.916], [-1.278, -1.807, -1.916], [-3.832, -5.42, -1.916], [-6.387, -5.42, -1.916], [-3.832, -2.71, -0.639], [-1.278, -2.71, -0.639], [-3.832, -6.323, -0.639], [-6.387, -6.323, -0.639], [-2.555, 0.0, -0.639], [0.0, 0.0, -0.639], [-2.555, -3.613, -0.639], [-5.11, -3.613, -0.639], [-2.555, -0.903, 0.639], [-5.11, -0.903, 0.639], [-2.555, -4.517, 0.639], [-5.11, -4.517, 0.639], [-3.832, -5.42, 0.639], [-6.387, -5.42, 0.639], [-1.278, -1.807, 0.639], [-3.832, -1.807, 0.639], [-3.832, -6.323, 1.916], [-6.387, -6.323, 1.916], [-1.278, -2.71, 1.916], [-3.832, -2.71, 1.916], [-2.555, -3.613, 1.916], [-5.11, -3.613, 1.916], [0.0, 0.0, 1.916], [-2.555, 0.0, 1.916], [-2.555, -4.517, 3.194], [-5.11, -4.517, 3.194], [-5.11, -0.903, 3.194], [-2.555, -0.903, 3.194], [-1.278, -1.807, 3.194], [-3.832, -1.807, 3.194], [-6.387, -5.42, 3.194], [-3.832, -5.42, 3.194], [-3.836, -6.323, 4.462], [-2.556, -3.611, 4.462], [-5.108, -3.622, 4.468], [-3.837, -2.712, 4.462], [-5.112, -7.229, 4.469], [-6.389, -6.323, 4.471], [-2.556, -7.226, 4.464], [-1.273, -2.713, 4.468], [-3.832, -5.424, 5.728], [-5.111, -4.523, 5.746], [-2.558, -0.914, 5.744], [-2.557, -4.519, 5.736], [-5.117, -0.905, 5.745], [-6.389, -5.421, 5.743], [-3.839, -1.809, 5.736], [-1.278, -1.807, 5.743], [-3.834, -6.336, 6.992], [-2.555, -3.615, 6.997], [-5.115, -3.616, 7.002], [-5.111, -7.238, 7.005], [-2.562, -7.239, 7.011], [-3.837, -2.714, 7.017], [-6.395, -6.341, 7.035], [-1.28, -2.713, 7.03], [-3.836, -5.411, 8.243], [-2.552, -4.542, 8.265], [-5.116, -4.536, 8.27], [-6.385, -5.434, 8.311], [-2.557, -0.923, 8.314], [-3.835, -1.803, 8.311], [-1.289, -1.82, 8.313], [-5.121, -0.929, 8.32], [-3.833, -6.28, 9.462], [-2.578, -3.585, 9.474], [-5.095, -3.583, 9.487], [-3.834, -2.752, 9.514], [-5.073, -7.141, 9.52], [-2.596, -7.144, 9.537], [-6.391, -6.301, 9.62], [-1.288, -2.778, 9.627], [-6.371, -4.462, 11.325], [-3.828, -5.976, 11.425], [-1.258, -1.553, 11.428], [-3.813, -0.142, 11.483], [-3.843, -3.148, 11.486], [-2.097, -3.047, 12.598], [-2.107, -5.938, 12.606], [-4.665, -1.617, 12.61], [-4.672, -4.527, 12.686], [-2.092, -0.163, 12.723], [-5.528, -3.056, 13.806], [-2.957, -1.631, 13.812], [-2.931, -4.51, 13.814], [-5.524, -5.942, 13.825], [-0.39, -0.174, 13.835], [-3.809, -5.945, 16.066], [-6.374, -4.5, 16.066], [-3.815, -3.061, 16.064], [-1.262, -1.617, 16.064], [-3.815, -0.172, 16.071], [-5.514, -5.951, 18.314], [-2.96, -4.506, 18.315], [-5.515, -3.061, 18.314], [-2.96, -1.617, 18.314], [-0.405, -0.17, 18.313], [-2.104, -0.169, 19.495], [-2.103, -5.95, 19.496], [-4.658, -4.505, 19.497], [-2.103, -3.06, 19.497], [-4.658, -1.614, 19.496], [-3.802, -5.952, 20.68], [-6.357, -4.505, 20.682], [-3.803, -3.06, 20.681], [-1.247, -1.614, 20.68], [-3.803, -0.169, 20.68], [-5.497, -5.954, 22.924], [-2.944, -4.508, 22.918], [-5.504, -3.055, 22.924], [-2.94, -1.611, 22.924], [-0.388, -0.171, 22.925]]}, "structure_relaxed_in_r2scan": {"lattice_angstrom": [[-5.11, 0.0, 0.0], [-2.555, -7.227, 0.0], [-2.922, -2.56, 39.051]], "species": ["Ti", "Ti", "Ti", "Ti", "Ti", "N", "N", "N", "N", "N", "Ti", "Ti", "Ti", "Ti", "Ti", "N", "N", "B", "B", "N", "B", "B", "N", "B", "N", "B", "N", "B", "N", "N", "B", "N", "N", "N", "B", "B", "B", "B", "N", "B", "B", "B", "N", "B", "N", "N", "N", "B", "N", "B", "B", "N", "B", "N", "N", "N", "N", "N", "N", "B", "B", "B", "B", "N", "N", "N", "N", "B", "B", "B", "B", "N", "N", "N", "N", "B", "B", "B", "B", "N", "N", "N", "N", "B", "B", "B", "B", "N", "N", "N", "N", "B", "B", "B", "B", "N", "N", "N", "N", "B", "B", "B", "B", "N", "B", "B", "N", "B", "N", "B", "N", "B", "N", "N", "N", "N", "B", "B", "B", "N", "B", "B", "B", "B", "N", "N", "N", "B", "N", "N", "B", "N", "B", "B", "N", "N", "B", "B", "N", "B", "B", "N", "N", "Ti", "Ti", "Ti", "Ti", "Ti", "N", "N", "N", "N", "N", "Ti", "Ti", "Ti", "Ti", "Ti", "Al", "Al", "Al", "Al", "Al", "Ti", "Ti", "Ti", "Ti", "Ti", "N", "N", "N", "N", "N", "Ti", "Ti", "Ti", "Ti", "Ti", "Al", "Al", "Al", "Al", "Al"], "cartesian_positions_angstrom": [[-3.444, -1.93, -13.834], [-0.866, -0.476, -13.819], [-6.01, -6.269, -13.833], [-5.984, -3.383, -13.808], [-3.425, -4.817, -13.814], [-1.75, -1.914, -12.701], [-4.29, -6.286, -12.689], [-4.268, -3.379, -12.608], [-4.271, -0.467, -12.601], [-1.73, -4.821, -12.605], [-5.116, -4.893, -11.504], [-5.137, -1.913, -11.473], [-2.573, -3.329, -11.446], [-2.572, -0.508, -11.435], [-2.59, -6.22, -11.333], [-2.548, -4.583, -9.626], [-5.112, -0.899, -9.618], [-3.784, -1.721, -9.544], [-1.322, -1.734, -9.532], [-5.109, -4.525, -9.51], [-3.865, -5.366, -9.504], [-6.349, -5.377, -9.496], [-2.55, -0.866, -9.462], [-5.109, -3.589, -8.316], [-3.824, -2.719, -8.33], [-2.551, -3.612, -8.317], [-1.282, -2.716, -8.321], [-2.555, -7.219, -8.316], [-6.388, -6.327, -8.289], [-3.829, -6.325, -8.291], [-5.107, -7.202, -8.267], [-5.108, -0.91, -7.038], [-2.555, -4.512, -7.03], [-5.109, -4.51, -7.02], [-3.826, -1.805, -7.026], [-1.281, -1.805, -7.024], [-6.388, -5.413, -7.014], [-3.831, -5.413, -7.014], [-2.554, -0.902, -7.0], [-5.108, -3.608, -5.746], [-7.664, -7.222, -5.751], [-2.554, -3.605, -5.748], [-3.83, -2.707, -5.749], [-5.107, -7.224, -5.739], [-1.278, -2.704, -5.747], [-6.387, -6.318, -5.741], [-3.829, -6.317, -5.741], [-3.833, -1.802, -4.47], [-5.11, -0.9, -4.476], [-1.278, -1.802, -4.467], [-6.385, -5.416, -4.464], [-2.551, -4.514, -4.473], [-3.829, -5.415, -4.464], [-5.107, -4.514, -4.47], [-2.556, -0.899, -4.466], [-6.387, -6.323, -3.194], [-3.832, -6.323, -3.194], [-3.832, -2.71, -3.194], [-1.278, -2.71, -3.194], [-5.11, -3.613, -3.194], [-2.555, -3.613, -3.194], [-2.555, 0.0, -3.194], [0.0, 0.0, -3.194], [-5.11, -4.517, -1.916], [-2.555, -4.517, -1.916], [-2.555, -0.903, -1.916], [-5.11, -0.903, -1.916], [-3.832, -1.807, -1.916], [-1.278, -1.807, -1.916], [-3.832, -5.42, -1.916], [-6.387, -5.42, -1.916], [-3.832, -2.71, -0.639], [-1.278, -2.71, -0.639], [-3.832, -6.323, -0.639], [-6.387, -6.323, -0.639], [-2.555, 0.0, -0.639], [0.0, 0.0, -0.639], [-2.555, -3.613, -0.639], [-5.11, -3.613, -0.639], [-2.555, -0.903, 0.639], [-5.11, -0.903, 0.639], [-2.555, -4.517, 0.639], [-5.11, -4.517, 0.639], [-3.832, -5.42, 0.639], [-6.387, -5.42, 0.639], [-1.278, -1.807, 0.639], [-3.832, -1.807, 0.639], [-3.832, -6.323, 1.916], [-6.387, -6.323, 1.916], [-1.278, -2.71, 1.916], [-3.832, -2.71, 1.916], [-2.555, -3.613, 1.916], [-5.11, -3.613, 1.916], [0.0, 0.0, 1.916], [-2.555, 0.0, 1.916], [-2.555, -4.517, 3.194], [-5.11, -4.517, 3.194], [-5.11, -0.903, 3.194], [-2.555, -0.903, 3.194], [-1.278, -1.807, 3.194], [-3.832, -1.807, 3.194], [-6.387, -5.42, 3.194], [-3.832, -5.42, 3.194], [-3.832, -6.324, 4.462], [-2.556, -3.612, 4.465], [-5.11, -3.613, 4.468], [-3.834, -2.71, 4.468], [-5.109, -7.226, 4.468], [-6.386, -6.324, 4.472], [-2.554, -7.226, 4.47], [-1.278, -2.711, 4.472], [-3.834, -5.423, 5.735], [-5.111, -4.515, 5.744], [-2.554, -0.904, 5.746], [-2.555, -4.515, 5.742], [-5.113, -0.903, 5.75], [-6.387, -5.42, 5.749], [-3.834, -1.804, 5.744], [-1.277, -1.802, 5.746], [-3.834, -6.319, 7.001], [-2.554, -3.608, 7.013], [-5.112, -3.608, 7.015], [-5.106, -7.225, 7.022], [-2.562, -7.224, 7.024], [-3.834, -2.705, 7.018], [-6.39, -6.329, 7.039], [-1.278, -2.706, 7.028], [-3.834, -5.396, 8.269], [-2.554, -4.524, 8.286], [-5.114, -4.524, 8.289], [-6.388, -5.416, 8.318], [-2.55, -0.914, 8.317], [-3.833, -1.785, 8.315], [-1.281, -1.808, 8.316], [-5.119, -0.914, 8.326], [-3.836, -6.288, 9.46], [-2.591, -3.576, 9.495], [-5.077, -3.566, 9.5], [-3.834, -2.725, 9.511], [-5.062, -7.16, 9.533], [-2.606, -7.146, 9.544], [-6.387, -6.325, 9.616], [-1.283, -2.785, 9.623], [-6.355, -4.434, 11.328], [-3.821, -5.948, 11.434], [-1.258, -1.536, 11.445], [-3.8, -0.124, 11.47], [-3.824, -3.102, 11.505], [-2.103, -3.038, 12.599], [-2.115, -5.913, 12.596], [-4.673, -1.592, 12.608], [-4.655, -4.501, 12.689], [-2.084, -0.131, 12.701], [-5.519, -3.036, 13.812], [-2.956, -1.603, 13.804], [-2.928, -4.484, 13.827], [-5.522, -5.919, 13.816], [-0.392, -0.144, 13.838], [-3.825, -5.926, 16.08], [-6.378, -4.487, 16.084], [-3.831, -3.041, 16.075], [-1.283, -1.596, 16.078], [-3.819, -0.154, 16.078], [-5.512, -5.934, 18.338], [-2.957, -4.488, 18.339], [-5.51, -3.039, 18.338], [-2.955, -1.598, 18.339], [-0.401, -0.15, 18.334], [-2.098, -0.154, 19.524], [-2.101, -5.932, 19.521], [-4.656, -4.488, 19.522], [-2.099, -3.044, 19.525], [-4.656, -1.596, 19.525], [-3.798, -5.934, 20.709], [-6.354, -4.49, 20.714], [-3.798, -3.045, 20.711], [-1.243, -1.6, 20.708], [-3.8, -0.149, 20.709], [-5.476, -5.932, 22.973], [-2.932, -4.491, 22.966], [-5.484, -3.039, 22.969], [-2.933, -1.595, 22.966], [-0.365, -0.151, 22.971]]}}], "notes_on_the_results": {"notes": ["the search could add or remove atoms at the chemical potentials given, as if from a reservoir, and the interface energy includes what that gained; had the two crystals been their only source, with pure elements left over, the same cells would give 2.93 J/m², or less if those elements reacted in turn"]}, "run_times": ["structure search with the learned potential PET-MAD, 2 runs (183 to 240 atoms): 1,107 to 1,185 s each on 16 vCPUs (AMD EPYC).", "r²SCAN relaxation in our DFT code (183 atoms): 426 s on 16 vCPUs (AMD EPYC).", "r²SCAN single point in our DFT code (183 atoms): 571 s on 16 vCPUs (AMD EPYC)."]}